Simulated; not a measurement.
{"property": "charge levels of a point defect", "host": "hexagonal La₂O₃", "formula": "La2O3", "space_group": "P-3m1", "defect": "a vacancy of La", "symbol": "v_La", "method": "The defects' values and the gaps are calculated by DFT, and not measured. The main ones are the hybrid HSE06's, with PBE0's and r²SCAN's beside them where those were obtained. The program is the DFT code, a plane-wave PAW code, at 420 eV, with one mean-value k-point in each supercell. In every functional the cell is held at r²SCAN's lattice, and the host's sites and the distances between them are r²SCAN's. At each charge r²SCAN relaxed many starts in the small cell (sites, bonds made or broken, spins and random moves), and the best of those in the main cell. HSE06 then relaxed the best few at the charges that might be stable, with further starts where a carrier might settle on one atom. PBE0, whose gap is wider, relaxed HSE06's lowest states again. Charged cells have Kumagai and Oba's correction (Phys. Rev. B 89, 195205), by our own code, with the static permittivity. Band edges are the perfect crystal's in the same functional, a hybrid's from a coarse mesh plus r²SCAN's change to a fine one, and they aren't shifted to the measured gap. As a check of the size, r²SCAN's lowest structures were relaxed again in the large cell. There is no spin–orbit coupling, dispersion term or vibrational energy. Each run's spin is collinear and fixed. Open shells with no net spin were tried only on dangling bonds in a covalent crystal, or where some moments had turned over by themselves. Holes on separate anions were mostly tried only with parallel spins, so their net spin is undecided.", "known_error": "Against 60 measured levels of pairs, most of them in Si and none a deep one in an oxide, this method's HSE06 missed by 0.09 eV on average and by at most 0.42, so close levels or spins may be in the wrong order, and 14 of the 60 came out metastable or at or beyond a band's edge. Against 18 measured binding energies HSE06 missed by 0.21 eV on average and by at most 0.74, nearly always binding too strongly. Other functionals' values weren't checked against measurements. Levels in wide-gap oxides and nitrides are probably less sure, since they move with the share of exact exchange. The large cell moved about 95% of r²SCAN's levels and bindings by 0.09 eV or less, though it tends to move a layered host's further. Searching 61 defects again, with three times the random moves, found a lower state in HSE06 for 5 of them, by 0.2 to 0.5 eV, and at 7 of 183 stable charges.", "definitions": "Each charge has the lowest sites, shape and spin that were found for it, so a level may join states on unlike sites. Levels are thermodynamic. Stable charges, structures and unlabelled values are HSE06's. A level at or just beyond an edge is of a localised state, and may lie inside the real gap, above all where HSE06's is too narrow. Another functional's values are for the same charges, from its own valence band, and may lie outside its own gap. They're left out where no such state was obtained in it, or its lowest isn't counted. A state isn't counted if a carrier has over 30% of its weight spread on the far half of the atoms, so shallow, hydrogen-like levels are missing, and such a donor or acceptor shows as charged across the gap. Nor is one in which the host breaks down at an extreme charge, by joining its anions with more holes than the parts bring or by further atoms leaving their sites, though most that have a milder charge's shape do count, as do most pairs with v_O at +2. Such states weren't searched in full. A state's energy is its cell's less the perfect cell's, with its electrons exchanged at the valence band's top and no reservoir for its atoms. Its nearest atoms are in Å from its middle. An atom's moment is the spin in its share of the cell, which can be a neighbour's dangling bond's. A small v is a vacancy.", "notes_with_values_in_HSE06_unless_they_name_another_method": ["Some of these results are doubtful; see the notes after them."], "band_gap_eV": {"HSE06": 5.31, "PBE0": 6.05, "r2SCAN": 4.23}, "stable_charges_in_HSE06": [0, -1, -3], "charge_transition_levels": [{"transition": "(0/-1)", "above_valence_band_eV": {"HSE06": 1.08, "PBE0": 1.46, "r2SCAN": 0.44, "r2SCAN_in_the_large_cell": 0.48}, "below_conduction_band_in_HSE06_eV": 4.23}, {"transition": "(-1/-3)", "above_valence_band_eV": {"HSE06": 1.54, "PBE0": 1.91, "r2SCAN": 0.71, "r2SCAN_in_the_large_cell": 0.69}, "below_conduction_band_in_HSE06_eV": 3.77}], "levels_of_metastable_charges_between": [{"transition": "(-1/-2)", "above_valence_band_eV": {"HSE06": 2.1, "PBE0": 2.47, "r2SCAN": 1.03, "r2SCAN_in_the_large_cell": 0.99}, "below_conduction_band_in_HSE06_eV": 3.21}, {"transition": "(-2/-3)", "above_valence_band_eV": {"HSE06": 0.98, "PBE0": 1.36, "r2SCAN": 0.39, "r2SCAN_in_the_large_cell": 0.39}, "below_conduction_band_in_HSE06_eV": 4.33}], "states": [{"method": "HSE06", "charge": 0, "stable_for_fermi_levels_eV": [0.0, 1.08], "net_spin_μB": 1, "structure": "One O lies between the sites, with 1 O at 1.32 Å and 2 La at 2.63 to 2.83 Å. A 4-fold site of O is empty, 1.94 Å from the O. A 7-fold site of La is empty, 1.69 Å from the O. The two empty sites are 2.37 Å apart. Of the host's other atoms, these have drawn together: O–La from 3.67 to 2.76 Å. Its largest moments, in μB, are 0.56 on O and 0.39 on O.", "energy_eV": {"HSE06": 6266.311}, "of_which_Kumagai_Oba_correction_eV": 0, "nearest_atoms": ["O 0.65 -0.05 0.65", "O 1.68 0.03 1.46", "O -2.41 2.37 -0.73", "La -2.42 -2.29 0.12", "La 1.75 -2.37 0.05", "O 1.82 2.39 -0.76", "O -2.09 -2.11 -2.26", "O 1.48 -2.15 -2.30", "O -0.32 -3.08 1.28", "La -0.34 -1.13 -3.43", "La -0.50 -1.10 3.02", "O -2.51 -0.28 1.62", "O -0.27 3.81 1.66", "O -0.32 1.17 -3.29", "O -0.32 1.20 3.58", "La 3.65 1.23 -0.09", "O 3.62 -1.09 -0.62", "La 1.57 2.47 2.98", "La -2.27 2.36 2.96", "O 1.60 -2.18 3.60"], "next_state_found": {"method": "HSE06", "higher_by_eV": {"HSE06": 0.03}, "net_spin_μB": 1, "structure": "One O lies between the sites, with 1 O at 1.31 Å and 3 La at 2.68 to 3.15 Å. One O lies between the sites, with 4 La at 2.33 to 2.54 Å and 3 O at 2.87 to 2.89 Å. A 4-fold site of O is empty, 2.31 Å from the O and 3.73 Å from the O. A 7-fold site of La is empty, 1.85 Å from the O and 3.57 Å from the O. A 4-fold site of O is empty, 2.12 Å from the O and 1.12 Å from the O. Those two atoms are 3.03 Å apart. Its largest moments, in μB, are 0.55 on O and 0.42 on O."}}, {"method": "HSE06", "charge": -1, "stable_for_fermi_levels_eV": [1.08, 1.54], "net_spin_μB": 0, "structure": "One O lies between the sites, with 1 O at 1.45 Å and 3 La at 2.40 to 2.48 Å. A 7-fold site of La is empty, 3.55 Å from the O. A 4-fold site of O is empty, 1.91 Å from the O. The two empty sites are 2.37 Å apart. Of the host's other atoms, these have drawn together: O–La from 3.67 to 2.76 Å.", "energy_eV": {"HSE06": 6267.389}, "of_which_Kumagai_Oba_correction_eV": 0.276, "nearest_atoms": ["O 1.33 0.78 0.78", "O 2.43 1.34 1.55", "La 2.45 -1.21 0.03", "La 0.16 2.74 0.02", "La 0.31 0.15 2.96", "O -1.64 -3.35 -0.83", "O -3.72 0.26 -0.83", "O 2.11 -0.92 -2.34", "O 0.27 2.30 -2.36", "La 0.37 0.22 -3.42", "O -3.88 -2.26 1.57", "O 0.66 -2.29 1.47", "O -1.68 1.78 1.44", "O -1.61 -0.91 -3.34", "O 2.28 3.61 -0.68", "O 4.28 0.15 -0.70", "O 0.36 2.45 3.61", "O 2.31 -0.95 3.62", "La 4.29 2.46 -0.10", "O -1.66 -0.90 3.52", "La -1.71 -3.19 2.87", "La 2.34 3.62 3.01", "La -3.65 0.19 2.90", "La 4.34 0.13 3.03"], "next_state_found": {"method": "HSE06", "higher_by_eV": {"HSE06": 0.08}, "net_spin_μB": 0, "structure": "One O lies between the sites, with 1 O at 1.46 Å and 2 La at 2.41 to 2.51 Å. A 4-fold site of O is empty, 1.93 Å from the O. A 7-fold site of La is empty, 1.92 Å from the O. The two empty sites are 2.37 Å apart. Of the host's other atoms, these have drawn together: O–La from 3.67 to 2.71 Å."}}, {"method": "HSE06", "charge": -2, "stable_for_fermi_levels_eV": null, "net_spin_μB": 1, "structure": "One O lies between the sites, with 4 La at 2.36 to 2.55 Å and 3 O at 2.41 to 2.95 Å. A 7-fold site of La is empty, 3.53 Å from the O. A 4-fold site of O is empty, 1.09 Å from the O. The two empty sites are 2.45 Å apart. Its largest moments, in μB, are 0.68 on O and 0.29 on O.", "energy_eV": {"HSE06": 6269.485}, "of_which_Kumagai_Oba_correction_eV": 0.707}, {"method": "HSE06", "charge": -3, "stable_for_fermi_levels_eV": [1.54, 5.31], "net_spin_μB": 0, "structure": "A 7-fold site of La is empty. Of the host's other atoms, these have drawn together: La–O from 3.67 to 2.63 Å.", "energy_eV": {"HSE06": 6270.465}, "of_which_Kumagai_Oba_correction_eV": 1.221, "nearest_atoms": ["O 0.00 -2.41 -0.78", "O -2.10 1.23 -0.78", "O 2.10 1.23 -0.78", "O 2.23 -1.30 1.61", "O -2.23 -1.30 1.61", "O 0.00 2.66 1.59", "O 0.00 0.03 -3.37", "O 0.00 0.06 3.57", "La 0.00 -2.21 2.91", "La 1.97 1.17 2.95", "La -1.97 1.17 2.95"]}, {"method": "HSE06", "charge": -4, "stable_for_fermi_levels_eV": null, "net_spin_μB": 1, "structure": "A 7-fold site of La is empty. Of the host's other atoms, these have drawn together: O–La from 3.67 to 2.57 Å. Its largest moments, in μB, are 0.15 on La and 0.14 on La.", "energy_eV": {"HSE06": 6275.816}, "of_which_Kumagai_Oba_correction_eV": 1.835}, {"method": "HSE06", "charge": -5, "stable_for_fermi_levels_eV": null, "net_spin_μB": 0, "structure": "A 7-fold site of La is empty. Of the host's other atoms, these have drawn together: O–La from 3.67 to 2.55 Å.", "energy_eV": {"HSE06": 6281.393}, "of_which_Kumagai_Oba_correction_eV": 2.515}], "search": {"charges_tried": [-7, -6, -5, -4, -3, -2, -1, 0, 1], "r2SCAN_relaxations_in_the_small_cell": 608, "r2SCAN_relaxations_in_the_main_cell": 48, "HSE06_relaxations": 33}, "host_crystal": {"lattice": "relaxed in r²SCAN", "primitive_cell_Å": ["3.9357 0.0000 0.0000", "-1.9679 3.4085 0.0000", "0.0000 0.0000 6.1240"], "atoms_Å": ["La 0.0000 2.2723 1.5072", "La 1.9679 1.1362 4.6168", "O 0.0000 0.0000 0.0000", "O 0.0000 2.2723 3.9570", "O 1.9679 1.1362 2.1670"], "static_permittivity_in_r2SCAN_xx_yy_zz": [25.8, 25.8, 26.6], "supercells": {"small": {"atoms": 70, "nearest_image_Å": 10.4}, "main": {"atoms": 120, "nearest_image_Å": 13.6, "matrix": [[2, 4, 0], [2, -2, 0], [-1, -2, -2]], "k_point": [0.397, -0.188, -0.208]}, "large": {"atoms": 240, "nearest_image_Å": 17}}}, "notes_on_the_results": {"notes_with_values_in_HSE06_unless_they_name_another_method": ["v_La(0) has more of the host's atoms off their sites than at -3, so its further carriers may be held by the rearranged host as much as by the defect.", "v_La(-1) has more of the host's atoms off their sites than at -3, so its further carriers may be held by the rearranged host as much as by the defect.", "v_La(+1) has a state in which atoms of the host have joined or left their sites to take the further holes, which isn't counted. It would lie under the less positive charges for a Fermi level below 1.19 eV.", "In HSE06 the host traps a hole by itself, 0.28 eV from the band's edge, so a further one that a defect holds no more than 0.05 eV deeper isn't counted."]}, "run_times": ["search of many r²SCAN relaxations, four at a time, in the small cell, 9 runs (69 atoms): 1,351 to 3,764 s each on 16 vCPUs (AMD EPYC).", "r²SCAN relaxation, in the main cell, 49 runs: 55 to 713 s each on 8 vCPUs (AMD EPYC).", "HSE06 band edges, in the primitive cell (5 atoms): 10 s on 32 vCPUs (AMD EPYC).", "r²SCAN band edges, in the primitive cell, 2 runs (5 atoms): 4 to 11 s each on 32 vCPUs (AMD EPYC).", "HSE06 relaxation, in the main cell, 34 runs: 6 to 34 s each on one H100.", "r²SCAN relaxation, in the large cell, 7 runs: 5 to 13 s each on one H100.", "PBE0 relaxation, in the main cell, 7 runs: 5 to 9 s each on one H100.", "PBE0 band edges, in the primitive cell (5 atoms): 8 s on 32 vCPUs (AMD EPYC)."]}